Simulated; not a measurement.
{"formula": "Ca3Nd2PuN6", "space_group": "C2/m", "property": "effective masses", "method": {"name": "r²SCAN without spin–orbit coupling or phonons, as the bare bands' conductivity masses, averaged over each edge's carriers at 300 K", "program": "Our DFT code and BoltzTraP2 26.3.1", "known_error": "We have no test on magnets or on bands as narrow as its electrons', whose masses depend strongly on the functional, and whose real carriers often hop as small polarons."}, "notes": ["A carrier's mass is the harmonic mean over directions.", "The distance to the next band is the least at one k-point, among the states within 0.1 eV of the edge.", "A density-of-states mass is that of one band with both spins which would hold as many carriers.", "Real 4f levels, which are left out, can lie within the gap, and then take the place of a band edge.", "The moments are held in their order, which a real crystal may have lost at 300 K. Another order, even of nearly the same energy, can halve or double a heavy mass.", "In reality an actinide's 5f bands are much changed by spin–orbit coupling and by correlation, which are left out, so the figures for any edge that is made of them are only a rough guide.", "Coordinates of k are in the reciprocal axes of the conventional cell.", "The remaining notes are on the crystal's structure and ground state.", "Nd is calculated as trivalent, with its 4f electrons held in the core, so their moment and levels are left out. Its PAW file is pslibrary's, regenerated with an added f projector that was set by agreement with VASP.", "A partly filled 5f shell has several states in r²SCAN, and a calculation can end in one that is up to 0.1 eV per atom above the lowest, with another gap and another ranking of the magnetic orders.", "r²SCAN puts the filled 5f levels of plutonium too high and the empty ones too low, so the real gap may be much wider than r²SCAN's. Spin–orbit coupling, which is left out, splits the 5f bands of plutonium, and may change the band gap markedly.", "r²SCAN can choose the wrong magnetic order, or give one to a crystal that really has none."], "caution": "Some of these results are doubtful; see the notes after them.", "values": {"electron_mass_mₑ": 6.3, "electron_masses_by_direction_mₑ": {"along b": 4.7, "at 2° from [10−1]": 5.2, "at 2° from [101]": 14}, "electron_density_of_states_mass_mₑ": 5.9, "effective_density_of_conduction_states_at_300_K_per_cm3": 3.6e+20, "conduction_bottom_at": "near k = (0, 0.31, 0)", "distance_to_the_next_conduction_band_of_its_spin_eV": 0.05, "distance_to_the_conduction_bottom_of_the_other_spin_eV": 0.5, "hole_mass_mₑ": 1.5, "hole_masses_by_direction_mₑ": {"along b": 1.3, "at 6° from a": 1.3, "at 6° from the normal to the ab plane": 2.6}, "hole_density_of_states_mass_mₑ": 1.4, "effective_density_of_valence_states_at_300_K_per_cm3": 4.3e+19, "valence_top_at": "near k = (0.66, 0, −0.4)", "distance_to_the_next_valence_band_of_its_spin_eV": 0.7, "distance_to_the_valence_top_of_the_other_spin_eV": 0.91}, "structure": {"cell": {"a": 6.135, "b": 10.666, "c": 6.077, "beta": 109.77}, "sites": [["Ca", "2a", 0, 0, 0], ["Ca", "4g", 0, 0.3344, 0], ["Nd", "4h", 0, 0.1699, 0.5], ["Pu", "2d", 0, 0.5, 0.5], ["N", "4i", 0.2874, 0, 0.71], ["N", "8j", 0.2297, 0.3472, 0.7314]], "relaxed_in": "r²SCAN", "starting_structure": "a calculated one from the Alexandria database"}, "ground_state": {"method": "r²SCAN", "program": "our DFT code", "energy_above_hull_meV_per_atom": 27, "magnetic_order_without_4f_moments": "ferromagnetic", "kind_of_order_is_decided_in_this_method": false}, "notes_on_the_results": {"notes": ["HSE06 puts the conduction bottom at zone-boundary point k = (0.5, 0.5, 0), so the electrons' masses may differ from these.", "The gap of these bands, 0.42 eV, is well under HSE06's, 1.33, so their edges may be other states than the real ones, or have other shapes.", "The remaining notes are on the crystal's structure and ground state.", "The ground state's moments on plutonium are the spins alone, without the orbital moments that spin–orbit coupling brings. The real moments on plutonium, and their order, may be quite different, or they may vanish.", "The magnetic order is undecided, since the lowest states are too close to rank with confidence.", "The gap depends on the order: in r²SCAN and on the same k-points, another state, with opposed spins and no net moment, has a gap that is 0.09 eV wider."]}, "run_times": {"this_property": ["Our DFT code, r²SCAN single point with band energies, 6 runs (12 atoms, 288 k-points, spin-polarised): from 25 s (bands at 94 k-points) to 97 s (bands at 261 k-points) on 16 vCPUs, summing to 5.8 min.", "BoltzTraP2, band interpolation and Boltzmann transport (12 atoms, 5 bands, 609 irreducible k-points): 11 s on 4 vCPUs (AMD EPYC).", "Together these used 94 vCPU-minutes."]}}